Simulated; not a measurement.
{"formula": "Sr2RhO4", "space_group": "I4/mmm", "property": "band gap", "method": {"name": "HSE06, without phonons or spin–orbit coupling", "program": "dft"}, "notes": ["HSE06 exaggerates a metal's splitting of the spins, and can make a half-metal of one that really has no such gap, or no moments.", "The calculation keeps the crystal's symmetry, so it could miss a gap that needs orbitals or charges to order, or atoms to pair.", "Spin–orbit coupling, which is left out, can open a gap in a partly filled 4d or 5d shell.", "An atomic sphere holds only a third to three quarters of a 4d or 5d ion's spin.", "The remaining notes are on the crystal's structure and ground state.", "A real form can lie above another if it is made at high pressure or temperature. DFT can also misrank two forms, as r²SCAN puts rutile above anatase, and hcp Co above bcc.", "Without a U, r²SCAN can turn an insulating oxide or halide with moments into a metal.", "r²SCAN can give a metal moments that are too large, or that the real one lacks, and can choose the wrong order."], "caution": "Some of these results are doubtful; see the notes after them.", "structure": {"cell": {"a": 3.888, "c": 12.649}, "sites": [["Sr", "4e", 0, 0, 0.3544], ["Rh", "2a", 0, 0, 0], ["O", "4c", 0, 0.5, 0], ["O", "4e", 0, 0, 0.162]], "relaxed_in": "r²SCAN", "starting_structure": "a calculated one from the Materials Project"}, "values": {"band_gap_eV": 0.0, "gap_of_one_spin_eV": 0.96, "sizes_of_the_largest_moments_within_atomic_spheres_μB": {"Rh": 0.53, "O": 0.17}}, "ground_state": {"method": "r²SCAN", "program": "dft", "energy_above_hull_meV_per_atom": 12, "band_gap_eV": 0.0, "magnetic_order": "ferromagnetic", "kind_of_order_is_decided_in_this_method": false}, "notes_on_the_results": {"notes": ["It is a half-metal in HSE06: the majority spin has a gap of 0.96 eV, with the Fermi level about 0.7 eV above the gap's lower edge.", "In r²SCAN it isn't a half-metal.", "The remaining notes are on the crystal's structure and ground state.", "The crystal lies 12 meV per atom above another structure of this formula, one from the Materials Project in space group I4_1/acd.", "The magnetic order is undecided, since the lowest states are too close to rank with confidence.", "The ground state leaves out spin–orbit coupling, which is strong on Rh, and can change or remove the moments, and with them the order and any gap."], "on_the_method": {"known_error": "In our tests HSE06 and r²SCAN disagreed on which magnets are half-metals, as on Co₂MnSi and Co₂FeSi, and we have no test of one spin's gap against measurement."}}, "run_times": {"this_property": ["HSE06 single point with band energies, 2 runs (7 atoms, 147 k-points, bands at 4 k-points, spin-polarised): 82 to 86 s each on 16 vCPUs (AMD EPYC).", "PBEsol+U single point, 4 runs (7 atoms, 32 k-points, spin-polarised): 3 to 7 s each on 4 vCPUs (Intel Xeon), summing to 19 s.", "PBEsol+U search for the lowest filling of the orbitals (7 atoms, 32 k-points, spin-polarised, light settings): 22 s on 4 vCPUs (Intel Xeon).", "Together these used 48 vCPU-minutes."]}}